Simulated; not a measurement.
{"formula": "Np2ClF6", "space_group": "Immm", "property": "magnetic ground state among collinear orders", "method": {"name": "r²SCAN", "program": "dft", "known_error": "On compounds of Ce, Yb and the actinides in our tests, it told rightly whether a magnet has a net moment or is an antiferromagnet in 29 of 41, and gave moments to 30 of 43 that have no magnetic order."}, "notes": ["The moments are spins alone, and a site's is that within a sphere whose radius is about 0.4 of its atom's shortest bond.", "The values with spin–orbit coupling rest on a further run, with no atom moved and the spins started along c. All the others leave it out. A small change in an actinide's spin doesn't show that the coupling matters little.", "The polarisation is averaged over about 0.1 eV.", "A partly filled 5f shell has several states in r²SCAN, and a calculation can end in one that is up to 0.1 eV per atom above the lowest, with another gap and another ranking of the magnetic orders.", "The moments on neptunium are the spins alone, without the orbital moment, which opposes the spin and is usually as large or larger. The real moments on neptunium, and their order, may be quite different, or they may vanish.", "r²SCAN can give a metal moments that are too large, or that the real one lacks, and can choose the wrong order."], "caution": "Some of these results are doubtful; see the notes after them.", "values": {"magnetic_order": "ferromagnetic", "kind_of_order_is_decided_in_this_method": false, "net_moment_μB_per_formula_unit": 7.0, "magnetisation_T": 0.58, "site_moments_μB": {"Np": 3.03}, "spin_polarisation_at_fermi_level_percent": 100, "whole_band_gap_of_the_insulating_spin_eV": 4.32, "with_spin_orbit": {"sizes_of_spin_moments_μB": {"Np": 2.89}, "net_spin_moment_μB_per_formula_unit": 6.73}, "without_it_on_the_same_k_points": {"sizes_of_spin_moments_μB": {"Np": 3.03}, "net_spin_moment_μB_per_formula_unit": 7.0}, "list_of_orders_from_another_structure_or_filling": [{"order": "spins opposed in none of the Np–Np pairs at 3.87 Å, none at 4.14 Å, half at 4.25 Å and all at 5.47 Å", "energy_meV_per_magnetic_atom": -27}, {"order": "parallel spins", "energy_meV_per_magnetic_atom": 0}, {"order": "spins opposed in none of the Np–Np pairs at 3.87 Å, all at 4.14 Å, half at 4.25 Å and all at 5.47 Å", "energy_meV_per_magnetic_atom": 1.5}, {"order": "spins opposed in none of the Np–Np pairs at 3.87 Å, none at 4.14 Å, all at 4.25 Å and none at 5.47 Å", "energy_meV_per_magnetic_atom": 2.6}]}, "structure": {"cell": {"a": 4.135, "b": 7.238, "c": 9.338}, "sites": [["Np", "4i", 0, 0, 0.293], ["Cl", "2a", 0, 0, 0], ["F", "4h", 0, 0.1689, 0.5], ["F", "8l", 0, 0.3331, 0.2164]], "relaxed_in": "r²SCAN", "starting_structure": "a calculated one from the Alexandria database"}, "ground_state": {"method": "r²SCAN", "program": "dft", "energy_above_hull_meV_per_atom": 27}, "notes_on_the_results": {"notes": ["By their coarse meshes of k-points, the list's energies can be several meV off.", "The magnetic order is undecided, since the lowest states are too close to rank with confidence. One of them has opposed spins and no net moment, and the values are for another. The pairs that Cl bridges at over 140° are Np–Cl–Np at 5.47 Å (180°).", "This is the lowest state found from ten collinear starts. The list's distances and energies, per Np, are from rougher runs with fewer k-points, on the structure to which parallel spins first relaxed. With the two compared states relaxed and with the full k-points, the best other state lies 2.4 meV per Np higher. The list leaves out further states, from +16.8 up.", "Parallel spins gain 39 meV per Np by a distortion that changes the crystal's symmetry, to which an opposed order led, and the comparison allows for that. Much of that gain may come from another filling of the f orbitals, and not from the atoms' moves.", "A distortion to a lower symmetry strains the crystal by up to 2.5% and shifts atoms by up to 0.09 Å, which is averaged out in the structure that is given. Before that averaging, Np has 8 F at 2.26 to 2.53 Å.", "The list is from before parallel spins gained 39 meV per Np, so its differences hold much of that gain, and aren't couplings of the spins.", "It is a half-metal, with its gap in the minority spin. r²SCAN puts the filled 5f levels of neptunium too high and the empty ones too low, which can close a gap, and then makes its magnetic order and spin polarisation unreliable. Such salts are usually insulators, so the real crystal may well have a gap.", "Spin–orbit coupling takes the ground state's density of states at the Fermi level from 0.55 to 0.70 per eV per atom. So large a change may come from a sharp peak, and is then unreliable."]}}